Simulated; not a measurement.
{"formula": "BaNi(SeO3)2", "space_group": "Pnma", "property": "refractive index and optical absorption", "method": {"name": "r²SCAN+U by independent particles, moved to HSE06's gap, without excitons, local fields, phonons or spin–orbit coupling", "program": "dft", "known_error": "We have no test on magnets, and in our tests on 54 other crystals with direct gaps over 1.2 eV, it missed the refractive index measured below the gap by 3% on average."}, "notes": ["In a magnet one shift for all transitions is crude, and those within an ion's own shell, which colour many such crystals, are missing.", "The onsets share the error of HSE06's gap. In our tests on 44 magnetic insulators of 3d metals, HSE06 missed the measured gap, mostly an edge of absorption, by 0.7 eV on average, and was usually too wide.", "Coordinates of k are in the reciprocal axes of the conventional cell.", "The remaining notes are on the crystal's structure and ground state.", "In our tests on oxides of divalent Mn or Ni, the gap in r²SCAN with a U was mostly too narrow, by up to 1.8 eV.", "r²SCAN+U can choose the wrong magnetic order, or give one to a crystal that really has none."], "values": {"refractive_index_at_long_wavelengths": 1.89, "electronic_permittivity": 3.56, "refractive_index_at_589_nm": 1.92, "refractive_index_at_589_nm_by_polarisation": {"along a": 1.93, "along b": 1.96, "along c": 1.87}, "birefringence_at_long_wavelengths": 0.082, "birefringence_at_589_nm": 0.088, "abbe_number": 37, "onset_of_direct_absorption_at_1_per_μm_eV": 5.28, "onset_above_band_gap_eV": 0.16, "onset_of_direct_absorption_at_10_per_μm_eV": 5.66, "direct_absorption_at_589_nm_per_μm": 0, "efficiency_of_an_ideal_solar_cell_0.5_μm_thick_by_direct_absorption_percent": 0.0}, "structure": {"cell": {"a": 14.99, "b": 5.458, "c": 7.231}, "sites": [["Ba", "4c", 0.1183, 0.25, 0.0754], ["Ni", "4c", 0.3757, 0.25, 0.2085], ["Se", "4c", 0.016, 0.25, 0.6259], ["Se", "4c", 0.23, 0.25, 0.531], ["O", "4c", 0.3423, 0.25, 0.4873], ["O", "4c", 0.4068, 0.25, 0.9287], ["O", "8d", 0.0259, 0.0103, 0.7781], ["O", "8d", 0.2242, 0.0085, 0.6796]], "relaxed_in": "r²SCAN+U (U = 2.4 eV on Ni)", "starting_structure": "a guess, made by putting other elements into another crystal's structure, and relaxing or resizing it with learned potentials"}, "ground_state": {"method": "r²SCAN+U", "program": "dft", "energy_above_hull_meV_per_atom": 0, "magnetic_order": "antiferromagnetic"}, "notes_on_the_results": {"notes": ["Every transition is moved up by 1.06 eV, which makes the least direct gap 5.18 eV, as in HSE06. The band gap in HSE06 is 5.12 eV, and without phonons nothing is absorbed between the two.", "The transition across r²SCAN+U's least direct gap, at the zone-boundary point k = (0, 0.5, 0.5), is weak: its Kane energy 2|p|²/m is 0.04 eV, as a mean over polarisations (0.00 along a, 0.00 along b and 0.13 along c). The first transition at that point whose mean Kane energy is 1 eV or more lies 1.07 eV higher.", "Some polarisation reaches 1 per μm at 5.23 eV, and at 5.41 eV all of them do, a spread of 0.18 eV. By axis, it is first reached at 5.31 eV along a, 5.41 eV along b and 5.23 eV along c.", "Up to 12 eV, the mean ε₂, smoothed by 0.1 eV, has peaks of 3.7 at 6.5 eV, 3.5 at 7.6 eV and 3.7 at 10.6 eV."]}, "run_times": {"this_property": ["HSE06 single point with band energies (40 atoms, 8 k-points, bands at 4 k-points, spin-polarised): 96 s on 32 vCPUs (AMD EPYC).", "r²SCAN+U single point with independent-particle optics (40 atoms, 64 k-points, 356 bands, k·p interpolation between the k-points, spin-polarised): 3.8 min on 16 vCPUs (AMD EPYC).", "r²SCAN+U single point with independent-particle optics (40 atoms, 64 k-points, 1 k-point for the optics, 111 empty bands, spin-polarised): 3.2 min on 16 vCPUs (AMD EPYC).", "Together these used 2.7 vCPU-hours."]}}